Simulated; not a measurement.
{"formula": "Ni6GaSb", "space_group": "P4/mmm", "property": "relaxed structure and formation energy", "method": {"name": "r²SCAN", "program": "dft", "known_error": "On magnetic metals in our tests, it missed measured formation enthalpies by 0.08 eV per atom and volumes by 2% on average. Its competing phases and elements may have used one too. Put on one zero, their energies agreed within 0.13 meV per atom in nine of ten, but about one magnetic run in fifty ended in another state."}, "notes": ["A learned potential took the relaxation's first steps, and DFT finished it. No distortion of lower symmetry was looked for, except any that an order of spins or orbitals brings, so the crystal may be unstable against one.", "The values with spin–orbit coupling rest on a further run, with no atom moved and the spins started along c. All the others leave it out.", "The hull is built from a list of measured and predicted phases of these elements, in the same method. Most of those were relaxed by a learned potential and then loosely by DFT, which in a few left the potential's cell as it was.", "In our tests the cohesive energies of 22 transition metals missed by 0.4 eV per atom on average, and a compound carries its elements' errors in proportion.", "The states at the Fermi level are averaged over about 0.1 eV.", "A label such as Ni1 counts that element's sites, in the structure's order.", "Our list of phases has no other structure of this formula, so none was compared."], "caution": "Some of these results are doubtful; see the notes after them.", "values": {"formation_energy_eV_per_atom": -0.197, "energy_above_hull_meV_per_atom": 6, "cohesive_energy_eV_per_atom": 4.36, "band_gap_eV": 0.0, "states_at_fermi_level_per_eV_per_atom": 0.61, "unenhanced_sommerfeld_coefficient_mJ_per_K2_per_mol_of_atoms": 1.44, "density_g_per_cm3": 9.57, "volume_Å3_per_atom": 11.79, "magnetic_order": "antiferromagnetic", "kind_of_order_is_decided_in_this_method": false, "net_moment_μB_per_formula_unit": 0.0, "formation_energy_with_spin_orbit_eV_per_atom": -0.196, "band_gap_with_spin_orbit_eV": 0.0, "states_at_fermi_level_with_spin_orbit_per_eV_per_atom": 0.61, "dimensions_of_bonding": 3, "is_polar": false, "nearest_neighbours_Å": {"Ni–Ga": 2.5, "Ni–Ni": 2.5, "Ni–Sb": 2.56}, "neighbours": {"Ni1": "8 Ni at 2.50 Å and 4 Ga at 2.56 Å [cuboctahedron]", "Ni2": "4 Sb at 2.56 Å and 8 Ni at 2.60 Å [cuboctahedron]", "Ni3": "8 Ni (2 at 2.50, 4 at 2.56 and 2 at 2.60 Å), 2 Ga at 2.50 Å and 2 Sb at 2.60 Å [cuboctahedron]", "Ga": "12 Ni (8 at 2.50 and 4 at 2.56 Å) [cuboctahedron]", "Sb": "12 Ni (4 at 2.56 and 8 at 2.60 Å) [cuboctahedron]"}, "shortest_distances_of_other_pairs_Å": {"Ga–Sb": 3.59, "Ga–Ga": 3.62, "Sb–Sb": 3.62}, "lowest_mixture_of_other_formulas": [{"formula": "Ni3Ga", "space_group": "Pm-3m", "share_of_atoms": 0.5, "formation_energy_eV_per_atom": -0.278, "structure_is_from": "the Materials Project"}, {"formula": "NiSb", "space_group": "P6_3/mmc", "share_of_atoms": 0.25, "formation_energy_eV_per_atom": -0.255, "structure_is_from": "the Materials Project"}, {"formula": "Ni", "share_of_atoms": 0.25}], "energy_above_that_mixture_meV_per_atom": 6}, "structure": {"cell": {"a": 3.623, "c": 7.188}, "sites": [["Ni", "1a", 0, 0, 0], ["Ni", "1b", 0, 0, 0.5], ["Ni", "4i", 0, 0.5, 0.2397], ["Ga", "1c", 0.5, 0.5, 0], ["Sb", "1d", 0.5, 0.5, 0.5]], "relaxed_in": "r²SCAN", "before_relaxation": {"source": "a calculated one from the Alexandria database", "space_group": "P4/mmm", "cell": {"a": 3.665, "c": 7.277}, "sites": [["Ni", "1a", 0, 0, 0], ["Ni", "1b", 0, 0, 0.5], ["Ni", "4i", 0, 0.5, 0.2405], ["Ga", "1c", 0.5, 0.5, 0], ["Sb", "1d", 0.5, 0.5, 0.5]]}}, "notes_on_the_results": {"notes": ["The formation energy is relative to ferromagnetic fcc Ni, α-Ga and rhombohedral Sb.", "The relaxed crystal is itself among the listed phases, one from Alexandria.", "The magnetic order is undecided, since the lowest states are too close to rank with confidence. DFT often gives a metal weak moments that the real one lacks, so this one's may not be real."]}, "run_times": {"relaxation_and_ground_state": ["The learned potential PET-OMat, first guess at the structure, which DFT may not use (8 atoms): 13 s on 4 vCPUs (AMD EPYC).", "r²SCAN single point, 10 runs: from 10 s (8 atoms, 100 k-points, spin-polarised) to 42 s (8 atoms, 968 k-points, spin-polarised) on 4 vCPUs (AMD EPYC), summing to 4.0 min.", "r²SCAN single point, 3 runs (16 atoms, spin-polarised): from 16 s (192 k-points, light settings) to 28 s (250 k-points, light settings) on 16 vCPUs (AMD EPYC), summing to 66 s.", "r²SCAN relaxation, 2 runs (spin-polarised, 4 steps): 9 s (8 atoms, 384 k-points) and 35 s (16 atoms, 484 k-points) on 16 vCPUs (AMD EPYC).", "r²SCAN single point with band energies (16 atoms, 484 k-points, bands at 141 k-points, spin-polarised): 38 s on 16 vCPUs (AMD EPYC).", "r²SCAN single point with density of states (16 atoms, 98 k-points, 784-point k-mesh for the density of states, spin-polarised): 21 s on 16 vCPUs (AMD EPYC).", "r²SCAN+SOC single point with density of states (16 atoms, 98 k-points, 784-point k-mesh for the density of states): 5.3 min on 16 vCPUs (AMD EPYC).", "Together these used 2.4 vCPU-hours."]}}